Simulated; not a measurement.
{"formula": "CuSeF", "space_group": "C2/m", "property": "relaxed structure and formation energy", "method": {"name": "r²SCAN+rVV10", "program": "dft", "known_error": "On layered crystals in our tests, it missed measured formation enthalpies by 0.08 eV per atom and volumes by 1.9% on average; but in 131 F-rich crystals, r²SCAN+rVV10, mostly without a U, made every volume smaller than the measured one, by 6% on average. Its competing phases and elements may have used any of our builds. Put on one zero, their energies agreed within 0.13 meV per atom in nine of ten, but about one magnetic run in fifty ended in another state."}, "notes": ["A learned potential took the relaxation's first steps, and DFT finished it. No distortion of lower symmetry was looked for, except any that an order of spins or orbitals brings, so the crystal may be unstable against one.", "The hull is built from a list of measured and predicted phases of these elements, in the same method. Most of those were relaxed by a learned potential and then loosely by DFT, which in a few left the potential's cell as it was.", "In our tests the cohesive energies of 22 transition metals missed by 0.4 eV per atom on average, and a compound carries its elements' errors in proportion.", "The states at the Fermi level are averaged over about 0.1 eV.", "The formation energy is relative to fcc Cu, trigonal Se and F₂ molecules.", "Our list of phases has no other structure of this formula, so none was compared.", "Without a U, r²SCAN+rVV10 can turn an insulating oxide or halide with moments into a metal."], "caution": "Some of these results are doubtful; see the notes after them.", "values": {"formation_energy_eV_per_atom": -0.917, "energy_above_hull_meV_per_atom": 84, "cohesive_energy_eV_per_atom": 3.49, "band_gap_eV": 0.0, "states_at_fermi_level_per_eV_per_atom": 0.35, "unenhanced_sommerfeld_coefficient_mJ_per_K2_per_mol_of_atoms": 0.83, "density_g_per_cm3": 5.66, "volume_Å3_per_atom": 15.8, "magnetic_order": "antiferromagnetic", "kind_of_order_is_decided_in_this_method": true, "net_moment_μB_per_formula_unit": 0.0, "dimensions_of_bonding": 3, "is_polar": false, "nearest_neighbours_Å": {"Cu–F": 2.05, "Se–Se": 2.34}, "neighbours": {"Cu": "3 F (2 at 2.05 and 1 at 2.20 Å), 2 Se at 2.38 Å and 1 Cu at 2.92 Å [distorted CuF₃Se₂ square pyramid]", "Se": "1 Se at 2.34 Å and 2 Cu at 2.38 Å", "F": "3 Cu (2 at 2.05 and 1 at 2.20 Å)"}, "lowest_mixture_of_other_formulas": [{"formula": "CuF2", "space_group": "P2_1/c", "share_of_atoms": 0.5, "formation_energy_eV_per_atom": -1.855, "structure_is_from": "the Materials Project"}, {"formula": "CuSe2", "space_group": "Pnnm", "share_of_atoms": 0.5, "formation_energy_eV_per_atom": -0.147, "structure_is_from": "the Materials Project"}], "energy_above_that_mixture_meV_per_atom": 84}, "structure": {"cell": {"a": 10.19, "b": 3.186, "c": 6.666, "beta": 118.82}, "sites": [["Cu", "4i", 0.0908, 0, 0.3851], ["Se", "4i", 0.436, 0, 0.1057], ["F", "4i", 0.3118, 0, 0.4012]], "relaxed_in": "r²SCAN+rVV10", "before_relaxation": {"source": "a calculated one from the Alexandria database", "space_group": "C2/m", "cell": {"a": 10.374, "b": 3.217, "c": 6.883, "beta": 117.14}, "sites": [["Cu", "4i", 0.0929, 0, 0.3783], ["Se", "4i", 0.442, 0, 0.1129], ["F", "4i", 0.3194, 0, 0.4105]]}}, "notes_on_the_results": {"notes": ["Through its 2 Se and 3 F, Cu shares edges with 4 Cu.", "The relaxed crystal is itself among the listed phases, one from Alexandria.", "DFT often gives a metal weak moments that the real one lacks, so this one's may not be real."]}, "run_times": {"relaxation_and_ground_state": ["The learned potential PET-MAD, first guess at the structure, which DFT may not use (6 atoms): 16 s on 4 vCPUs (AMD EPYC).", "r²SCAN+rVV10 single point, 5 runs (6 atoms): from 9 s (108 k-points, spin-polarised) to 16 s (540 k-points, light settings) on 4 vCPUs (AMD EPYC), summing to 67 s.", "r²SCAN+rVV10 single point, 16 runs: from 8 s (12 atoms, 240 k-points, spin-polarised, light settings) to 37 s (12 atoms, 480 k-points, spin-polarised) on 16 vCPUs (AMD EPYC), summing to 3.9 min.", "r²SCAN+rVV10 relaxation, 8 runs: from 8 s (6 atoms, 432 k-points, 2 steps) to 1.9 min (12 atoms, 480 k-points, spin-polarised, 7 steps) on 16 vCPUs (AMD EPYC), summing to 5.7 min.", "r²SCAN+rVV10 single point with band energies (12 atoms, 480 k-points, bands at 351 k-points, spin-polarised): 43 s on 16 vCPUs (AMD EPYC).", "Together these used 2.8 vCPU-hours."]}}